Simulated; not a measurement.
{"formula": "Fr2GeSe3", "space_group": "C2/m", "property": "electric field gradients and quadrupole couplings", "method": {"name": "r²SCAN+rVV10", "program": "dft", "known_error": "In our tests on 74 crystals, 83 quadrupole couplings of various elements lay typically 10% from the measured ones, and within 25% four times in five, though small ones can be far off."}, "notes": ["The gradients are for atoms at rest. Vzz is the tensor's principal value of largest size. A coupling is the size of eQVzz/h, for the isotope's tabulated quadrupole moment Q (Stone, IAEA, INDC(NDS)-0833, 2021). A site's number counts its element's sites in the structure's order.", "We haven't compared a gradient at Fr1 and Fr2 with measurement, so the known error doesn't cover it.", "The values leave out spin–orbit coupling.", "The remaining notes are on the crystal's structure and ground state.", "Nearly all the compounds of Fr from which the hull is built are copies of like elements' compounds, so a missing competing phase is likelier than usual.", "The gap in r²SCAN+rVV10 is typically 20 to 30% too narrow, by our tests."], "caution": "Some of these results are doubtful; see the notes after them.", "values": {"sites": {"Fr1": {"Vzz_1e21_V_per_m2": 19.4, "asymmetry": 0.03}, "Fr2": {"Vzz_1e21_V_per_m2": 12.9, "asymmetry": 0.01}, "Ge": {"Vzz_1e21_V_per_m2": -8.07, "asymmetry": 0.8, "Vzz_axis": "at 30° to its shortest bond (to Se)", "isotope": "73Ge", "quadrupole_coupling_size_MHz": 38.3, "highest_NQR_line_MHz": 6.03}, "Se1": {"Vzz_1e21_V_per_m2": -33.6, "asymmetry": 0.51}, "Se2": {"Vzz_1e21_V_per_m2": 38.7, "asymmetry": 0.15}, "Se3": {"Vzz_1e21_V_per_m2": 40.5, "asymmetry": 0.11}}}, "structure": {"cell": {"a": 14.235, "b": 7.511, "c": 10.377, "beta": 123.47}, "sites": [["Fr", "4i", 0.0836, 0, 0.3598], ["Fr", "4i", 0.2978, 0, 0.1782], ["Ge", "4i", 0.3859, 0, 0.8186], ["Se", "4g", 0, 0.2627, 0], ["Se", "4i", 0.2083, 0, 0.773], ["Se", "4i", 0.3948, 0, 0.604]], "relaxed_in": "r²SCAN+rVV10", "starting_structure": "a guess, made by putting other elements into another crystal's structure, with its cell estimated from like compounds, by learned potentials and a fit to DFT's volumes"}, "ground_state": {"method": "r²SCAN+rVV10", "program": "dft", "energy_above_hull_meV_per_atom": 0, "magnetic_order": "none"}, "notes_on_the_results": {"notes": ["By Löwdin's projections, Ge's p orbital along the axis of Vzz holds 0.79 electrons, and the two across it 0.74 each on average. These counts move charge from anions to cations, so they compare only between sites with like neighbours, and to about 0.03 electron. In our tests an imbalance of under 0.2 electron followed the gradient poorly.", "Where the asymmetry is near 1, Vzz's sign and axis say little."]}, "run_times": {"this_property": ["r²SCAN+rVV10 single point with electric field gradients (12 atoms, 96 k-points): 27 s on 16 vCPUs (Intel Xeon).", "r²SCAN+rVV10 single point (12 atoms, 96 k-points): 38 s on 16 vCPUs (Intel Xeon).", "Together these used 17 vCPU-minutes."]}}